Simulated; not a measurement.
{"formula": "BaCa2Mg9", "space_group": "R-3m", "property": "relaxed structure and formation energy", "method": {"name": "r²SCAN", "program": "dft", "known_error": "On alloys and other crystals with few anions or none in our tests, it missed measured formation enthalpies by 0.05 eV per atom and volumes by 1.5% on average. Its competing phases and elements may have used any of our builds. Put on one zero, their energies agreed within 0.13 meV per atom in nine of ten, but about one magnetic run in fifty ended in another state."}, "notes": ["A learned potential took the relaxation's first steps, and DFT finished it. No distortion of lower symmetry was looked for, except any that an order of spins or orbitals brings, so the crystal may be unstable against one.", "The hull is built from a list of measured and predicted phases of these elements, in the same method. Most of those were relaxed by a learned potential and then loosely by DFT, which in a few left the potential's cell as it was.", "The states at the Fermi level are averaged over about 0.1 eV.", "A label such as Mg1 counts that element's sites, in the structure's order.", "The formation energy is relative to bcc Ba, fcc Ca and hcp Mg.", "Our list of phases has no other structure of this formula, so none was compared."], "structure": {"cell": {"a": 6.287, "c": 30.186}, "sites": [["Ba", "3a", 0, 0, 0], ["Ca", "6c", 0, 0, 0.1446], ["Mg", "3b", 0, 0, 0.5], ["Mg", "6c", 0, 0, 0.3338], ["Mg", "18h", 0.165, 0.835, 0.2488]], "relaxed_in": "r²SCAN", "before_relaxation": {"source": "a calculated one from the Alexandria database", "space_group": "R-3m", "cell": {"a": 6.294, "c": 30.236}, "sites": [["Ba", "3a", 0, 0, 0], ["Ca", "6c", 0, 0, 0.145], ["Mg", "3b", 0, 0, 0.5], ["Mg", "6c", 0, 0, 0.3337], ["Mg", "18h", 0.165, 0.835, 0.2486]]}}, "values": {"formation_energy_eV_per_atom": -0.099, "energy_above_hull_meV_per_atom": 6, "cohesive_energy_eV_per_atom": 1.9, "band_gap_eV": 0.0, "states_at_fermi_level_per_eV_per_atom": 0.65, "unenhanced_sommerfeld_coefficient_mJ_per_K2_per_mol_of_atoms": 1.53, "density_g_per_cm3": 2.1, "volume_Å3_per_atom": 28.7, "magnetic_order": "none", "dimensions_of_bonding": 3, "is_polar": false, "nearest_neighbours_Å": {"Mg–Mg": 3.08, "Ca–Mg": 3.62, "Ba–Mg": 3.63}, "neighbours": {"Ba": "18 Mg (6 at 3.63 and 12 at 4.05 Å) and 2 Ca at 4.37 Å", "Ca": "12 Mg (3 at 3.62, 6 at 3.63 and 3 at 3.69 Å), 3 Ca at 3.87 Å and 1 Ba at 4.37 Å", "Mg1": "6 Mg at 3.08 Å and 6 Ca at 3.69 Å [icosahedron]", "Mg2": "9 Mg (6 at 3.13 and 3 at 3.63 Å) and 3 Ba at 3.63 Å", "Mg3": "7 Mg at 3.08 to 3.18 Å, 3 Ca (1 at 3.62 and 2 at 3.63 Å) and 2 Ba at 4.05 Å [icosahedron]"}, "lowest_mixture_of_other_formulas": [{"formula": "CaMg2", "space_group": "P6_3/mmc", "share_of_atoms": 0.5, "formation_energy_eV_per_atom": -0.131, "structure_is_from": "the Materials Project"}, {"formula": "Ba6Mg23", "space_group": "Fm-3m", "share_of_atoms": 0.302, "formation_energy_eV_per_atom": -0.084, "structure_is_from": "the Materials Project"}, {"formula": "Ba2Mg17", "space_group": "R-3m", "share_of_atoms": 0.198, "formation_energy_eV_per_atom": -0.068, "structure_is_from": "the Materials Project"}], "energy_above_that_mixture_meV_per_atom": 6}, "notes_on_the_results": {"notes": ["The relaxed crystal is itself among the listed phases, one from Alexandria.", "No moments survive from a start with parallel spins."]}, "run_times": {"relaxation_and_ground_state": ["The learned potential PET-MAD, first guess at the structure, which DFT may not use (12 atoms): 17 s on 4 vCPUs (AMD EPYC).", "r²SCAN single point, 4 runs (12 atoms): from 9 s (108 k-points, light settings) to 22 s (32 k-points, spin-polarised) on 4 vCPUs (AMD EPYC), summing to 65 s.", "r²SCAN relaxation, 2 runs (12 atoms): 8 s (108 k-points, 5 steps) and 12 s (256 k-points, 4 steps) on 16 vCPUs (AMD EPYC).", "r²SCAN single point with band energies (12 atoms, 196 k-points, bands at 88 k-points): 9 s on 16 vCPUs (AMD EPYC).", "Together these used 13 vCPU-minutes."]}}